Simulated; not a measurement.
{"material": "Hf0.5Zr0.5O2 with uncompensated vacancies on 3.12% of the O sites, as a (001) film at 0% biaxial strain", "series": ["Hf0.5Zr0.5O2 with n uncompensated anion vacancies, in a cell of 32 formula units, as a (001) film at 0% strain: the number n changes", "Fluorite oxides with 2 uncompensated anion vacancies, in a cell of 32 formula units, as a (001) film at 0% strain: the host changes", "Hf0.5Zr0.5O2 with 2 uncompensated anion vacancies, in a cell of 32 formula units, as a (001) film: the strain changes"], "method": "Plane-wave PAW DFT in our DFT code, with static nuclei, in a neutral periodic cell of 32 formula units, Hf16Zr16O62. Structures were searched with the learned potential PET-MAD, which also proposed the steps, and relaxed on r²SCAN+rVV10's forces at the k-point (¼, ¼, ¼). Values in r²SCAN, PBEsol and LDA are each relaxed again in that functional, on its own lattice, and HSE06's are single points on the r²SCAN+rVV10 structures. Energies, gaps and charges are taken on four k-points that include Γ, after a search for lower electronic states, which also tries spin in the main method, and in the others if the gap is narrow. A gap is between the last filled and the first empty level there, a defect's included. The smooth cutoff is centred at 570 eV, or 510 eV in HSE06. The film is a bulk cell with no surfaces, whose plane is held at this strain from the same composition's stress-free polar phase (positive is tensile). It can stretch and shear out of that plane. The polar phase's long axis is a, its polar and spacer layers alternate along b, and its polar axis is c. Space groups are those of the pure oxides. Each phase was tested for a plateau by relaxing its atoms further, towards 0.001 eV/Å, and then its cell if they moved, and any fall of over 0.5 meV per formula unit was kept. The cations are in one fixed quasi-random arrangement. Coordinations are Hoppe's effective ones, with their weighted bond lengths. Uncompensated vacancies were put in one at a time, and r²SCAN+rVV10 tried each on every distinct site of each stress-free phase. The search for the tetragonal phase leans against forms in which Hf and Zr lose their eighth bond, and of two searches for a sevenfold phase, one that keeps it whole is preferred to one that half collapses. Each rival phase is clamped to the same plane, in the lowest of the orientations that fit it best. The polar phase has the film's named orientation, and is listed again in its own lowest one, which is the fair match for its rivals. Lattices are in the first one's axes. The orientations that are tried follow the pure phase's shape and symmetry, so with dopants or vacancies an untried one can lie lower. The other methods keep the main one's orientations, which needn't be their lowest, as the functionals differ in how far they favour a denser one. A phase that wasn't found may last in an orientation that fits less well. Two cells' levels are lined up by the mean electrostatic potential at their O atoms. There is no vibrational, surface or interface energy.", "known_errors": ["The checks against measurements give mean differences, for r²SCAN+rVV10 unless another method is named. Our marks were set beforehand. A value's is in brackets, and changes between compositions or stresses have to be within 50% of their size, with 80% going the right way.", "The polar phase's lattice constants, against measured ones of HfO2 with Ce, Y or Zr and of ZrO2: 0.6% off on 16 values (mark 1%). This met our marks.", "The HSE06 gap, against a film of Hf0.5Zr0.5O2: 6% too high on 1 value (mark 10%). This met our marks.", "The tetragonal phase's energy over the monoclinic's at 0 K, against the heats of that change in hot HfO2 and ZrO2: 28% too high on 2 values (mark 30%); the change is 98% off. This missed our marks.", "Whether the dopants with which one lab found a high remanent polarisation (Y, La, Sr, Ba, Nd, Sm and Er) favour polar over monoclinic HfO2, at 6.25%, more than those with a low one (Al, Ga, In, Mg, Co and Ni): 42 of 42 pairs go the right way. This met our marks. The order within either group wasn't tested.", "Which way HfO2's phases move with more Y, Sr, Ba, Mg or Ce, against experiment: 5 of 6 go the right way. This met our marks. The wrong one is Mg's.", "Other dopants weren't checked, nor the effects of vacancies or strain.", "VASP's r²SCAN+rVV10 differs by 6% on 23 energies (of 36 meV per formula unit on average).", "In undoped crystals, on 33 energies (of 47 meV per formula unit on average), the differences from the RPA are 6% for r²SCAN+rVV10, 33% for r²SCAN, 13% for PBEsol, 35% for LDA and 50% for HSE06.", "A doped cell's stress-free phases are searched twice, the second time harder. So a lower form may remain.", "Another quasi-random arrangement of the dopants changed 84 energies between phases by 24% on average, and 28 meV per formula unit at most."], "energy_over_the_polar_phase_meV_per_formula_unit": {"monoclinic (P2₁/c)": {"r²SCAN+rVV10": -25.6, "r²SCAN": -39.2, "PBEsol": -38.9, "LDA": -28.6, "HSE06": -45.9, "methods_agree_on_the_sign": "yes"}, "antipolar orthorhombic (Pbca)": {"r²SCAN+rVV10": -18.7, "r²SCAN": -15.1, "PBEsol": -16.3, "LDA": -18.2, "HSE06": -12.6, "methods_agree_on_the_sign": "yes"}, "tetragonal (P4₂/nmc)": {"r²SCAN+rVV10": 49.1, "r²SCAN": 49.8, "PBEsol": 49.4, "LDA": 42.1, "HSE06": 48.8, "methods_agree_on_the_sign": "yes"}, "best-oriented polar": {"r²SCAN+rVV10": 0.0, "r²SCAN": 0.0, "PBEsol": 0.0, "LDA": 0.0, "HSE06": 0.1, "methods_agree_on_the_sign": "too close to tell"}}, "lowest_of_these": {"r²SCAN+rVV10": "monoclinic", "r²SCAN": "monoclinic", "PBEsol": "monoclinic", "LDA": "monoclinic", "HSE06": "monoclinic"}, "changes": {"from": "Hf0.5Zr0.5O2 with uncompensated vacancies on 3.12% of the O sites, stress-free", "the monoclinic (P2₁/c) phase's energy over that of the polar phase in the film's named orientation, in meV per formula unit": {"r²SCAN+rVV10": 3.2, "r²SCAN": 5.6, "PBEsol": 3.9, "LDA": 2.9, "HSE06": 7.5, "methods_agree_on_the_sign": "yes"}, "the antipolar orthorhombic (Pbca) phase's energy over that of the polar phase in the film's named orientation, in meV per formula unit": {"r²SCAN+rVV10": 0.1, "r²SCAN": 0.3, "PBEsol": 0.1, "LDA": 0.0, "HSE06": 0.3, "methods_agree_on_the_sign": "too close to tell"}, "the tetragonal (P4₂/nmc) phase's energy over that of the polar phase in the film's named orientation, in meV per formula unit": {"r²SCAN+rVV10": 5.6, "r²SCAN": 3.8, "PBEsol": 6.5, "LDA": 11.4, "HSE06": 4.6, "methods_agree_on_the_sign": "yes"}, "the polar phase's gap, in eV": {"r²SCAN+rVV10": 0.0, "r²SCAN": 0.0, "PBEsol": 0.0, "LDA": 0.01, "HSE06": 0.01, "methods_agree_on_the_sign": "too close to tell"}, "the polar phase's last filled and first empty levels, in eV": {"HSE06": [0.0, 0.0]}}, "phases": {"polar orthorhombic (Pca2₁)": {"search": "PET-MAD relaxed 1 start, of which 1 kept this phase, and r²SCAN+rVV10 refined 2.", "r²SCAN+rVV10": {"a_b_c_A": [5.247, 5.041, 5.044], "volume_per_cation_site_A3": 33.35, "by_element": {"Hf": {"coordination": 6.7, "bond_A": 2.132, "bader_charge_e": 2.71}, "Zr": {"coordination": 6.4, "bond_A": 2.14, "bader_charge_e": 2.55}, "O": {"coordination": 3.4, "bond_A": 2.135, "bader_charge_e": -1.36}}, "mean_anion_shifts_from_fluorite_A": {"tetragonal_along_a": 0.365, "polar_along_c": 0.306, "antipolar_along_c": 0.302}, "mean_stress_in_the_plane_GPa": 0.0, "rms_shift_from_the_pure_phase_A": 0.04}, "r²SCAN": {"a_b_c_A": [5.261, 5.052, 5.06], "angles_deg": [89.9, 90.1, 90.0]}, "PBEsol": {"a_b_c_A": [5.238, 5.036, 5.036]}, "LDA": {"a_b_c_A": [5.195, 4.998, 4.992], "angles_deg": [89.9, 90.1, 90.0]}, "gap_eV": {"r²SCAN+rVV10": 1.73, "r²SCAN": 1.72, "PBEsol": 1.41, "LDA": 1.39, "HSE06": 2.37}, "lowest_sites_found": [{"what": "anion vacancy", "bonded_sites": ["Zr", "Zr", "Zr", "Zr"], "nearest_vacancy_A": 3.5}, {"what": "anion vacancy", "bonded_sites": ["Hf", "Zr", "Zr", "Zr"], "nearest_vacancy_A": 3.5}]}, "monoclinic (P2₁/c)": {"search": "PET-MAD relaxed 4 starts, of which 4 kept this phase, and r²SCAN+rVV10 refined 5.", "r²SCAN+rVV10": {"a_b_c_A": [5.247, 5.041, 5.24], "angles_deg": [98.5, 90.1, 90.0], "volume_per_cation_site_A3": 34.27, "by_element": {"Hf": {"coordination": 6.8, "bond_A": 2.127, "bader_charge_e": 2.72}, "Zr": {"coordination": 6.3, "bond_A": 2.137, "bader_charge_e": 2.52}, "O": {"coordination": 3.4, "bond_A": 2.132, "bader_charge_e": -1.35}}, "mean_stress_in_the_plane_GPa": -0.6}, "r²SCAN": {"a_b_c_A": [5.261, 5.052, 5.273], "angles_deg": [98.7, 90.1, 90.0]}, "PBEsol": {"a_b_c_A": [5.238, 5.036, 5.249], "angles_deg": [98.8, 90.1, 90.0]}, "LDA": {"a_b_c_A": [5.195, 4.998, 5.195], "angles_deg": [98.8, 90.1, 90.0]}, "gap_eV": {"r²SCAN+rVV10": 1.21, "r²SCAN": 1.18, "PBEsol": 0.84, "LDA": 0.8, "HSE06": 1.75}, "last_filled_and_first_empty_levels'_shifts_from_the_polar_phase_eV": {"HSE06": [0.52, -0.09]}, "lowest_sites_found": [{"what": "anion vacancy", "bonded_sites": ["Zr", "Zr", "Zr", "Zr"], "nearest_vacancy_A": 2.5}, {"what": "anion vacancy", "bonded_sites": ["Zr", "Zr", "Zr"], "nearest_vacancy_A": 2.5}]}, "antipolar orthorhombic (Pbca)": {"search": "PET-MAD relaxed 2 starts, of which 2 kept this phase, and r²SCAN+rVV10 refined 3.", "r²SCAN+rVV10": {"a_b_c_A": [5.247, 5.041, 5.011], "volume_per_cation_site_A3": 33.13, "by_element": {"Hf": {"coordination": 6.8, "bond_A": 2.134, "bader_charge_e": 2.72}, "Zr": {"coordination": 6.4, "bond_A": 2.143, "bader_charge_e": 2.55}, "O": {"coordination": 3.4, "bond_A": 2.137, "bader_charge_e": -1.36}}, "mean_stress_in_the_plane_GPa": 0.1}, "r²SCAN": {"a_b_c_A": [5.261, 5.052, 5.026]}, "PBEsol": {"a_b_c_A": [5.238, 5.036, 5.006]}, "LDA": {"a_b_c_A": [5.195, 4.998, 4.967]}, "gap_eV": {"r²SCAN+rVV10": 1.79, "r²SCAN": 1.77, "PBEsol": 1.41, "LDA": 1.37, "HSE06": 2.43}, "last_filled_and_first_empty_levels'_shifts_from_the_polar_phase_eV": {"HSE06": [-0.03, 0.03]}, "lowest_sites_found": [{"what": "anion vacancy", "bonded_sites": ["Zr", "Zr", "Zr", "Zr"], "nearest_vacancy_A": 3.7}, {"what": "anion vacancy", "bonded_sites": ["Hf", "Zr", "Zr", "Zr"], "nearest_vacancy_A": 3.7}]}, "tetragonal (P4₂/nmc)": {"search": "PET-MAD relaxed 1 start, of which 0 kept this phase, and r²SCAN+rVV10 refined 1.", "r²SCAN+rVV10": {"a_b_c_A": [5.247, 5.041, 5.054], "angles_deg": [90.0, 90.2, 90.0], "volume_per_cation_site_A3": 33.42, "by_element": {"Hf": {"coordination": 6.3, "bond_A": 2.128, "bader_charge_e": 2.73}, "Zr": {"coordination": 6.2, "bond_A": 2.152, "bader_charge_e": 2.55}, "O": {"coordination": 3.2, "bond_A": 2.139, "bader_charge_e": -1.36}}, "mean_stress_in_the_plane_GPa": 1.4, "rms_shift_from_the_pure_phase_A": 0.07, "share_of_Hf_and_Zr_with_eight_bonds_of_those_that_vacancies_allow": 1}, "r²SCAN": {"a_b_c_A": [5.261, 5.052, 5.067], "angles_deg": [90.0, 90.3, 90.0]}, "PBEsol": {"a_b_c_A": [5.238, 5.036, 5.045], "angles_deg": [90.0, 90.2, 90.0]}, "LDA": {"a_b_c_A": [5.195, 4.998, 5.0]}, "gap_eV": {"r²SCAN+rVV10": 1.36, "r²SCAN": 1.38, "PBEsol": 1.05, "LDA": 0.97, "HSE06": 1.97}, "last_filled_and_first_empty_levels'_shifts_from_the_polar_phase_eV": {"HSE06": [0.48, 0.09]}, "lowest_sites_found": [{"what": "anion vacancy", "bonded_sites": ["Hf", "Zr", "Zr", "Zr"], "nearest_vacancy_A": 4.4}, {"what": "anion vacancy", "bonded_sites": ["Zr", "Zr", "Zr", "Zr"], "nearest_vacancy_A": 4.4}]}, "best-oriented polar": {"search": "PET-MAD relaxed 2 starts, of which 2 kept this phase, and r²SCAN+rVV10 refined 3.", "r²SCAN+rVV10": {"a_b_c_A": [5.247, 5.041, 5.042], "angles_deg": [89.9, 89.9, 90.0], "volume_per_cation_site_A3": 33.34, "by_element": {"Hf": {"coordination": 6.7, "bond_A": 2.132, "bader_charge_e": 2.71}, "Zr": {"coordination": 6.4, "bond_A": 2.14, "bader_charge_e": 2.55}, "O": {"coordination": 3.4, "bond_A": 2.135, "bader_charge_e": -1.36}}, "mean_stress_in_the_plane_GPa": -0.1}, "r²SCAN": {"a_b_c_A": [5.261, 5.052, 5.056], "angles_deg": [89.9, 89.9, 90.0]}, "PBEsol": {"a_b_c_A": [5.238, 5.036, 5.036], "angles_deg": [89.9, 89.9, 90.0]}, "LDA": {"a_b_c_A": [5.195, 4.998, 4.996], "angles_deg": [89.9, 89.9, 90.0]}, "gap_eV": {"r²SCAN+rVV10": 1.74, "r²SCAN": 1.71, "PBEsol": 1.41, "LDA": 1.38, "HSE06": 2.37}, "last_filled_and_first_empty_levels'_shifts_from_the_polar_phase_eV": {"HSE06": [0.01, 0.01]}}, "non-polar orthorhombic (Pbcn)": {"not_found": "It wasn't found without stress, so it wasn't tried as a film."}}, "r²SCAN+rVV10_structure_of_the_polar_phase": {"cell_A": [[10.495, 0.0, 0.0], [0.0, 10.082, 0.0], [-0.011, 0.01, 10.087]], "fractional_positions": {"Hf": "0.0154 0.0079 0.9999; 0.0161 0.0102 0.4996; 0.9827 0.2403 0.7497; 0.0156 0.5094 0.5013; 0.9836 0.7417 0.2495; 0.2661 0.2426 0.5001; 0.2671 0.7414 0.5001; 0.4838 0.2419 0.2509; 0.4831 0.2403 0.7505; 0.5158 0.5090 0.0017; 0.5164 0.5087 0.4999; 0.4845 0.7401 0.2507; 0.7342 0.0084 0.7499; 0.7663 0.2394 0.0008; 0.7656 0.2409 0.4996; 0.7675 0.7410 0.9990", "Zr": "0.9843 0.2425 0.2500; 0.0135 0.5094 0.9950; 0.9874 0.7396 0.7473; 0.2344 0.0086 0.2510; 0.2328 0.0098 0.7478; 0.2652 0.2422 0.9996; 0.2331 0.5096 0.2488; 0.2336 0.5076 0.7509; 0.2663 0.7431 0.0002; 0.5163 0.0092 0.0008; 0.5159 0.0094 0.4993; 0.4847 0.7417 0.7501; 0.7348 0.0080 0.2507; 0.7338 0.5085 0.2508; 0.7315 0.5050 0.7518; 0.7686 0.7425 0.5025", "O": "0.1326 0.1433 0.1246; 0.1179 0.1462 0.3761; 0.1306 0.1490 0.6245; 0.1158 0.1456 0.8750; 0.0655 0.4122 0.1851; 0.1837 0.4142 0.4375; 0.0587 0.4153 0.6856; 0.1839 0.4152 0.9346; 0.1302 0.6460 0.1192; 0.1172 0.6475 0.3759; 0.1322 0.6471 0.6308; 0.0651 0.9101 0.1822; 0.1848 0.9124 0.4355; 0.0639 0.9149 0.6808; 0.1823 0.9099 0.9295; 0.3835 0.1068 0.1257; 0.3673 0.1074 0.3752; 0.3824 0.1061 0.6247; 0.3670 0.1059 0.8752; 0.3152 0.3390 0.1837; 0.4330 0.3405 0.4321; 0.3125 0.3349 0.6839; 0.4339 0.3410 0.9310; 0.3836 0.6050 0.1255; 0.3673 0.6058 0.3755; 0.3841 0.6058 0.6241; 0.3630 0.6074 0.8754; 0.3154 0.8379 0.1854; 0.4342 0.8383 0.4326; 0.3153 0.8393 0.6811; 0.4355 0.8400 0.9320; 0.6328 0.1463 0.1262; 0.6170 0.1476 0.3756; 0.6329 0.1460 0.6263; 0.6181 0.1456 0.8752; 0.5642 0.4121 0.1828; 0.6827 0.4104 0.4331; 0.5617 0.4100 0.6822; 0.6842 0.4108 0.9370; 0.6323 0.6464 0.1254; 0.6165 0.6454 0.3759; 0.6376 0.6410 0.6255; 0.6161 0.6441 0.8771; 0.5646 0.9115 0.1851; 0.6858 0.9148 0.4357; 0.5662 0.9114 0.6833; 0.6859 0.9107 0.9330; 0.8829 0.1043 0.1243; 0.8674 0.1068 0.3759; 0.8814 0.1042 0.6251; 0.8672 0.1028 0.8747; 0.8143 0.3380 0.1821; 0.9333 0.3403 0.4342; 0.8151 0.3392 0.6800; 0.9329 0.3356 0.9312; 0.8813 0.6054 0.1261; 0.8691 0.6030 0.3834; 0.8696 0.6051 0.8682; 0.8142 0.8367 0.1833; 0.9347 0.8424 0.4285; 0.8153 0.8363 0.6860; 0.9362 0.8356 0.9386"}}, "run_times": ["one phase's search with PET-MAD, and its r²SCAN+rVV10 relaxations in our DFT code, 5 runs (96 atoms): 59 to 85 s each on 4 vCPUs (AMD EPYC).", "r²SCAN+rVV10 single points in our DFT code with a vacancy on each distinct site, and relaxations with steps from PET-MAD, 5 runs (94 to 95 atoms): 2,392 to 3,809 s each on 4 vCPUs (AMD EPYC).", "r²SCAN+rVV10 single points in our DFT code with a vacancy on each distinct site, and relaxations with steps from PET-MAD, 4 runs (94 to 95 atoms): 1,401 to 2,154 s each on 8 vCPUs (AMD EPYC).", "tighter r²SCAN+rVV10 relaxations of the phases in our DFT code, 6 runs (94 atoms): 53 to 163 s each on 8 vCPUs (AMD EPYC 9755, Intel Xeon).", "one phase's r²SCAN+rVV10 relaxations in our DFT code as a clamped film, with starts and steps from PET-MAD, 5 runs (94 atoms): 188 to 2,410 s each on 8 vCPUs (AMD EPYC, AMD EPYC 9755, Intel Xeon).", "r²SCAN+rVV10 single points in our DFT code, with a search for lower electronic states and Bader charges (94 atoms): 5,585 s on 8 vCPUs (AMD EPYC 9755).", "the phases, bands and saddle relaxed again in r²SCAN, in our DFT code, with steps from PET-MAD (94 atoms): 15,683 s on 8 vCPUs (AMD EPYC 9755).", "tighter r²SCAN relaxations of the phases in our DFT code (94 atoms): 546 s on 8 vCPUs (AMD EPYC 9755).", "r²SCAN single points in our DFT code, with a search for lower electronic states (94 atoms): 1,088 s on 8 vCPUs (AMD EPYC 9755).", "the phases, bands and saddle relaxed again in PBEsol, in our DFT code, with steps from PET-MAD (94 atoms): 10,889 s on 8 vCPUs (AMD EPYC 9755).", "tighter PBEsol relaxations of the phases in our DFT code (94 atoms): 251 s on 8 vCPUs (AMD EPYC 9755).", "PBEsol single points in our DFT code, with a search for lower electronic states (94 atoms): 242 s on 8 vCPUs (AMD EPYC 9755).", "the phases, bands and saddle relaxed again in LDA, in our DFT code, with steps from PET-MAD (94 atoms): 20,904 s on 8 vCPUs (Intel Xeon).", "tighter LDA relaxations of the phases in our DFT code (94 atoms): 186 s on 8 vCPUs (AMD EPYC 9755).", "LDA single points in our DFT code, with a search for lower electronic states (94 atoms): 892 s on 8 vCPUs (AMD EPYC 9755).", "HSE06 single points in our DFT code, with a search for lower electronic states (94 atoms): 211 s on one H100."]}